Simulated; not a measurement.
{"material": "amorphous N₅₅Si₄₅ at 2.714 g/cm³", "nominal_atomic_percent": {"N": 55.0, "Si": 45.0}, "how_its_cells_were_made": "Learned potentials (NEPs) cooled 6 melts of about 100 atoms (starting temperature 4400 to 4900 K) at 7.8 to 130 K/ps, at the stated density. Of several coolings of each, the amorphous one of lowest energy was annealed by the learned potential PET-MAD. The amorphous ones were 4 from NEP89 and 1 from the NEP fitted to PBEsol. VASP, in r²SCAN+rVV10 without spin, then relaxed each glass's atoms at 0 K. Springs hindered gas molecules from forming while it was hot. The density is an input. So fast a quench leaves far more dangling bonds than a real film has, and the composition may really crystallise or unmix.", "remarks": ["Some of these results are doubtful; see the notes after them."], "cell": "Number 5 of 5. One cell's values scatter about the glass's.", "atoms_in_the_cell": {"N": 54, "Si": 44}, "structure": {"method": "A learned potential's quench, last relaxed in r²SCAN+rVV10 by our DFT code.", "cubic_cell_side_angstrom": 10.682, "positions_angstrom": {"N": [[4.26, 6.73, 8.06], [6.46, 10.22, 1.59], [5.99, 8.7, 7.0], [0.68, 6.95, 5.61], [5.44, 4.13, 9.32], [9.0, 8.84, 2.28], [1.77, 6.19, 0.68], [9.79, 10.3, 9.72], [10.31, 3.55, 3.34], [1.23, 0.88, 0.63], [5.59, 8.83, 9.73], [5.41, 6.33, 5.36], [1.42, 0.18, 6.32], [8.98, 0.88, 1.32], [7.68, 10.49, 3.73], [10.48, 8.79, 7.65], [7.21, 0.14, 8.7], [5.17, 1.56, 2.79], [2.32, 8.91, 4.73], [1.78, 5.25, 3.51], [4.6, 1.85, 8.37], [3.44, 7.47, 2.59], [1.58, 3.62, 1.11], [6.59, 1.91, 10.65], [7.76, 5.51, 10.06], [6.8, 5.86, 7.61], [5.8, 4.04, 1.35], [2.88, 5.25, 6.18], [9.55, 6.06, 7.67], [7.29, 2.71, 7.86], [4.63, 4.08, 3.89], [5.97, 6.4, 2.73], [9.39, 0.83, 7.12], [2.39, 2.31, 2.98], [4.94, 6.4, 0.15], [2.7, 4.36, 9.19], [2.93, 8.33, 10.11], [3.82, 2.31, 0.33], [5.01, 9.54, 4.16], [10.51, 4.58, 10.04], [8.13, 8.13, 8.89], [5.2, 3.74, 6.53], [5.73, 0.79, 6.04], [7.53, 4.79, 3.75], [10.14, 9.42, 4.92], [10.56, 7.85, 10.56], [7.91, 7.65, 4.7], [8.58, 3.67, 1.25], [1.45, 6.63, 8.43], [9.32, 2.04, 9.77], [0.68, 7.7, 2.81], [9.47, 5.94, 1.75], [3.4, 2.03, 5.4], [0.26, 4.29, 5.84]], "Si": [[8.17, 10.29, 2.05], [5.62, 9.11, 0.7], [8.6, 2.39, 6.66], [6.76, 9.17, 8.51], [10.46, 10.16, 6.5], [1.51, 4.72, 10.53], [8.09, 6.41, 8.57], [4.3, 7.57, 9.61], [1.74, 1.55, 5.35], [8.6, 9.0, 4.1], [10.53, 3.16, 9.04], [8.23, 2.21, 0.5], [1.43, 5.44, 5.24], [0.22, 7.15, 7.28], [9.13, 5.02, 0.32], [3.99, 3.16, 9.45], [10.04, 7.6, 1.65], [8.94, 4.52, 2.73], [1.29, 3.74, 2.77], [3.63, 8.65, 3.77], [5.35, 2.36, 1.13], [4.46, 4.87, 5.45], [5.61, 6.97, 6.96], [5.11, 9.92, 6.0], [10.35, 0.71, 0.24], [10.37, 2.88, 4.93], [6.3, 1.61, 8.91], [2.27, 2.05, 1.15], [0.7, 8.26, 4.46], [4.74, 2.03, 6.6], [8.86, 0.64, 8.74], [1.93, 6.59, 2.36], [9.84, 4.43, 7.15], [6.0, 0.03, 3.27], [6.27, 4.19, 7.79], [4.91, 7.17, 1.68], [3.95, 2.48, 3.76], [9.74, 8.71, 9.28], [6.87, 6.49, 4.24], [6.05, 5.08, 10.6], [2.84, 5.7, 7.93], [1.55, 7.41, 10.11], [2.69, 9.55, 6.4], [5.96, 4.67, 2.89]]}}, "density": {"method": "It's an input.", "g_per_cm3": 2.71}, "pressure": {"method": "The static pressure at that density, in r²SCAN+rVV10 by our DFT code.", "known_error": "It was within 1.5 GPa of VASP's in 19 films. It depends on the quench, and isn't a prediction of a deposited film's stress.", "gpa": -5.7}, "thermal_conductivity": {"method": "Calculated by the harmonic theory of Allen and Feldman, in r²SCAN+rVV10 without spin, by our plane-wave PAW DFT code. That relaxed the cell's atoms again at its volume, to 0.003 eV/Å, and found its force constants by perturbation theory, at 500 eV and the k-point (¼, ¼, ¼). They were interpolated to 4×4×4 wavevectors. The long-ranged forces of the Born charges are left out in this cell, where the filled and empty levels at that k-point, which may be a defect's, lie within 0.5 eV, and the levels there are smeared by 0.05 eV. A mode's diffusivity sums its couplings to the others by the heat flux, and we gave that sum's delta function a Gaussian's standard deviation of 1.8 meV, which is four spacings of the lower half of the modes. The modes have Bose–Einstein statistics, and the structure is frozen at every temperature. Anharmonicity, the long free paths of sound waves, any electrons' heat and a film's interfaces are left out.", "known_error": "It failed its check, and can read far too low. For 17 films of silicon nitride, silicon and carbon at room temperature, it gave a median 0.7 of the measured value, and 0.4 to 1.0 for eight in ten. It told them apart no better than one constant does. Hydrogenated silicon came out at a third of the measured value, and a bulk diamond-like carbon at under a tenth. Three carbon films read 0.8 to 1.5 at room temperature, and 0.4 to 0.9 at 100 K.", "cautions": ["Some of these results are doubtful; see the notes after them."], "at_300_k_w_per_m_k": 1.21, "along_x_y_and_z_at_300_k_w_per_m_k": [1.27, 1.08, 1.28], "by_temperature_w_per_m_k": {"100 K": 0.447, "150 K": 0.725, "200 K": 0.938, "250 K": 1.09, "300 K": 1.21, "400 K": 1.36, "500 K": 1.44, "600 K": 1.49}, "notes_on_the_results": {"cautions": ["In this cell, halving or doubling the Gaussian changes the value at 100 K by 17%."]}}, "notes_on_the_results": {"remarks": ["1 of the 6 melts ended with crystallites or stacked layers, and is left out."]}, "run_times": ["r²SCAN+rVV10 relaxation, perturbation theory and Allen–Feldman sums in our DFT code (98 atoms): 465 s on 16 vCPUs (AMD EPYC)."]}